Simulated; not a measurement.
{"formula": "InGaSe3", "space_group": "Cmc2_1", "property": "dielectric response", "method": {"name": "r²SCAN perturbation theory for the field, and r²SCAN+rVV10 finite displacements for the vibrations, at 0 K", "program": "dft", "known_error": "In our tests against measurements, in r²SCAN, electronic permittivities of main-group and closed-shell compounds were typically 4% too high (65 crystals), and static ones under 20 were 4% off (85, mostly measured at room temperature)."}, "notes": ["In our tests on crystals that have gaps under 1.5 eV and no Pb or Bi, the electronic permittivity was up to 40% off.", "The indices and the reflectance, at normal incidence, hold well below the gap and above the vibrations, and the polarisability is by Clausius and Mossotti's relation. A single permittivity is a mean over directions, and the single index and the reflectance follow from the mean electronic permittivity. The principal indices are listed lowest first, and the birefringence is their spread.", "Tensors have x along a and y in the plane of a and b, and a Born tensor is that of the atom at its site's listed position, with a row for each direction of the field. An element's sites are numbered in the structure's order.", "The listed frequencies are harmonic, at Γ and transverse, with each degenerate set given once. Stability away from Γ wasn't calculated.", "The static permittivity is for a cell that keeps its shape, so it leaves out any part from a piezoelectric strain.", "The remaining notes are on the crystal's structure and ground state.", "The gap in r²SCAN+rVV10 is typically 20 to 30% too narrow, by our tests."], "structure": {"cell": {"a": 3.928, "b": 20.227, "c": 6.449}, "sites": [["In", "4a", 0, 0.1654, 0], ["Ga", "4a", 0, 0.383, 0.0587], ["Se", "4a", 0, 0.0632, 0.7089], ["Se", "4a", 0, 0.2778, 0.2459], ["Se", "4a", 0, 0.3993, 0.6953]], "relaxed_in": "r²SCAN+rVV10", "starting_structure": "a calculated one from the Alexandria database"}, "values": {"static_permittivity": 12.2, "electronic_permittivity": 7.45, "ionic_permittivity": 4.78, "refractive_index": 2.73, "principal_refractive_indices": [2.513, 2.818, 2.844], "birefringence": 0.331, "reflectance_below_the_gap": 0.215, "electronic_polarisability_Å3_per_formula_unit": 20.9, "static_permittivity_tensor": [[13.7, 0, 0], [0, 8.07, 0], [0, 0, 14.9]], "electronic_permittivity_tensor": [[7.94, 0, 0], [0, 6.31, 0], [0, 0, 8.09]], "born_charges_e": [{"site": "In", "mean": 3.5, "tensor": [[3.96, 0, 0], [0, 2.64, 0.42], [0, 0.26, 3.9]]}, {"site": "Ga", "mean": 2.46, "tensor": [[2.81, 0, 0], [0, 1.45, -0.08], [0, -0.6, 3.12]]}, {"site": "Se1", "mean": -1.85, "tensor": [[-2.76, 0, 0], [0, -0.93, -0.13], [0, -0.33, -1.85]]}, {"site": "Se2", "mean": -2.17, "tensor": [[-1.98, 0, 0], [0, -2.17, -0.25], [0, -0.29, -2.35]]}, {"site": "Se3", "mean": -1.95, "tensor": [[-2.04, 0, 0], [0, -0.99, -0.42], [0, -0.25, -2.82]]}], "infrared_active_frequencies_cm-1": [43, 56, 75, 79, 83, 89, 106, 116, 121, 142, 150, 171, 173, 182, 184, 206, 207, 215, 239, 248, 273, 277], "permittivity_that_each_adds": [0.0, 0.0, 0.04, 0.05, 0.04, 0.42, 0.39, 0.2, 0.04, 0.1, 1.01, 0.03, 1.0, 0.01, 0.18, 0.12, 0.07, 0.5, 0.23, 0.03, 0.31, 0.01], "other_optical_frequencies_cm-1": [32, 68, 108, 174, 215], "highest_polar_longitudinal_frequency_cm-1": 293}, "ground_state": {"method": "r²SCAN+rVV10", "program": "dft", "energy_above_hull_meV_per_atom": 0, "magnetic_order": "none"}, "notes_on_the_results": {"notes": ["Light that passes straight through the layers has indices of 2.818 and 2.844, which differ by 0.026.", "Of the 4.78 that the ions add to the mean permittivity, 1.01 comes from the vibration at 150 cm⁻¹ (kinetic energy 66% Se and 28% In), 1.00 from that at 173 cm⁻¹ (57% Se and 41% In) and 0.50 from that at 215 cm⁻¹ (52% Se and 48% Ga). The lowest vibration that adds 0.1 or more is at 89 cm⁻¹ (64% Se and 27% In), and adds 0.42. The polar vibrations' mean frequency, weighted by what each adds and taken over inverse squares, is 144 cm⁻¹. That leaves out those under 83 cm⁻¹, which together add only 0.09.", "The lowest optical vibration's kinetic energy is 46% Se, 41% In and 13% Ga, and the highest one's 62% Ga and 36% Se."]}, "run_times": {"this_property": ["r²SCAN+rVV10 finite-difference Γ-point phonons with their ground state (10 atoms, 60 k-points): 10 min on 16 vCPUs (AMD EPYC).", "r²SCAN DFPT permittivity and Born charges with their ground state (10 atoms, 60 k-points, 512-point k-mesh for the field's response in a reduced basis): 5.2 min on 16 vCPUs (Intel Xeon).", "Together these used 4.1 vCPU-hours."]}}